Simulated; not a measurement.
{"formula": "KSO2Cl", "space_group": "P2_1", "property": "effective masses", "method": {"name": "r²SCAN without spin–orbit coupling or phonons, as the bare bands' conductivity masses, averaged over each edge's carriers at 300 K", "program": "The DFT code and BoltzTraP2 26.3.1"}, "notes": ["A carrier's mass is the harmonic mean over directions.", "The distance to the next band is the least at one k-point, among the states within 0.1 eV of the edge.", "Coordinates of k are in the reciprocal axes of the conventional cell.", "The remaining notes are on the crystal's structure and ground state.", "The gap in r²SCAN is typically 20 to 30% too narrow, by our tests."], "caution": "Some of these results are doubtful; see the notes after them.", "values": {"electron_mass_mₑ": 7.0, "electron_masses_by_direction_mₑ": {"at 4° from c": 4.6, "along b": 5.8, "at 4° from the normal to the bc plane": 24}, "electron_density_of_states_mass_mₑ": 8.2, "effective_density_of_conduction_states_at_300_K_per_cm3": 5.9e+20, "conduction_bottom_at": "Γ", "distance_to_the_next_conduction_band_eV": 0.02, "hole_mass_mₑ": 7.7, "hole_masses_by_direction_mₑ": {"at 15° from [101]": 5.5, "along b": 7.7, "at 13° from [10−1]": 13}, "hole_density_of_states_mass_mₑ": 10, "effective_density_of_valence_states_at_300_K_per_cm3": 8.4e+20, "valence_top_at": "near k = (0.5, 0.25, 0)", "distance_to_the_next_valence_band_eV": 0.0}, "structure": {"cell": {"a": 4.788, "b": 6.618, "c": 7.733, "beta": 109.35}, "sites": [["K", "2a", 0.1413, 0, 0.2827], ["S", "2a", 0.3941, 0.1099, 0.8863], ["Cl", "2a", 0.3263, 0.8109, 0.6744], ["O", "2a", 0.1171, 0.1028, 0.9264], ["O", "2a", 0.4002, 0.2751, 0.7621]], "relaxed_in": "r²SCAN", "starting_structure": "a calculated one, made by putting other elements into a structure from the Materials Project or the Crystallography Open Database and relaxing it with the learned potential PET-OMat"}, "ground_state": {"method": "r²SCAN", "program": "dft", "energy_above_hull_meV_per_atom": 46, "magnetic_order": "none"}, "notes_on_the_results": {"on_the_method": {"known_error": "We have no test on bands as narrow as its electrons' and holes', whose masses depend strongly on the functional, and whose real carriers often hop as small polarons."}}, "run_times": {"this_property": ["r²SCAN single point with band energies, 2 runs (10 atoms, 40 k-points): 15 s (bands at 2 k-points) and 34 s (bands at 70 k-points) on 4 vCPUs (Intel Xeon).", "r²SCAN single point with band energies, 4 runs (10 atoms, 40 k-points): from 17 s (bands at 186 k-points) to 23 s (bands at 320 k-points) on 16 vCPUs (Intel Xeon), summing to 79 s.", "BoltzTraP2, band interpolation and Boltzmann transport (10 atoms, 4 bands, 504 irreducible k-points): 4 s on 4 vCPUs (AMD EPYC).", "Together these used 25 vCPU-minutes."]}}